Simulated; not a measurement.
{"formula": "LaPd4Sb", "space_group": "Cmmm", "property": "surface energy and work function", "of": {"face": "(1 1 0)", "terminations": ["half a plane of Pd, with PdSb at 0.79 Å beneath it as cut", "half a plane of Pd, with LaPd at 1.59 Å beneath it as cut"]}, "method": {"name": "r²SCAN on a slab", "program": "dft", "known_error": "In our r²SCAN tests, work functions were 0.2 eV too low on average and up to 0.7 (37 faces of 16 crystals), and five elements' mean surface energies within 21% of measurement; compounds' are untested."}, "notes": ["The surface stress is rough: in our test on one face of a metal, it went from 0.8 to 1.9 N/m with the mesh and the thickness.", "The cut leaves half of one plane on each side, and a face that ends in a whole plane can have very different values.", "The cut breaks 18.3 La–Pd (3.03 to 3.52 Å), 18.3 Pd–Pd (2.80 to 3.18 Å), 8.1 La–Sb (3.63 Å) and 8.1 Pd–Sb (2.66 to 2.75 Å) bonds per nm², for the two new faces together.", "The slab's two sides differ, so its energy and stress are their means, and any pair of numbers is in the order of the terminations.", "The slab is bare and stoichiometric. A learned potential (PET-OMat) chose its cut and starting positions, from which r²SCAN relaxed it, with its middle held. A reconstruction may have been missed, and no other thickness was tried.", "The values leave out spin–orbit coupling."], "values": {"mean_surface_energy_J_per_m2": 1.24, "work_function_eV": [4.69, 3.83], "mean_tensile_surface_stress_averaged_over_directions_N_per_m": 1.7, "outer_atoms_move_out_from_slab_middle_A": [{"Pd": -0.3}, {"Pd": -0.3}]}, "structure": {"cell": {"a": 5.596, "b": 9.062, "c": 4.61}, "sites": [["La", "2a", 0, 0, 0], ["Pd", "4f", 0.25, 0.25, 0.5], ["Pd", "4i", 0, 0.3338, 0], ["Sb", "2c", 0.5, 0, 0.5]], "relaxed_in": "r²SCAN", "starting_structure": "a guess, made by putting other elements into another crystal's structure, and relaxing or resizing it with learned potentials", "slab": {"atoms": 36, "thickness_A": 14.3, "surface_cell": {"a": 5.33, "b": 9.22, "gamma": 90.0}}}, "ground_state": {"method": "r²SCAN", "program": "dft", "energy_above_hull_meV_per_atom": 0, "magnetic_order": "none"}, "notes_on_the_results": {"notes": ["Another cut of this face gives 1.26 J/m², as the mean of its two sides.", "Another cut of this face gives 1.26 J/m²."]}, "run_times": {"this_property": ["The learned potential PET-OMat, first guess at the structure, which DFT may not use (6 atoms): 6 s on 4 vCPUs (Intel Xeon).", "The learned potential PET-OMat, screening and relaxations of candidate slabs, 4 runs (at most 112 atoms): from 39 s (1 face) to 3.8 min (12 faces) on 16 vCPUs, summing to 6.0 min.", "r²SCAN relaxation in a fixed cell, 6 runs (cell with vacuum): from 20 s (18 atoms, 49 k-points, 4 steps) to 2.3 min (36 atoms, 25 k-points, 6 steps) on 16 vCPUs, summing to 6.2 min.", "r²SCAN single point, 11 runs: from 10 s (6 atoms, 1,848 k-points) to 1.7 min (36 atoms, 66 k-points, cell with vacuum) on 16 vCPUs, summing to 9.6 min.", "Together these used 5.8 vCPU-hours.", "These runs were for 6 cuts of its faces together."]}}